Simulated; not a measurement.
{"formula": "Ag2AlSbTe4", "space_group": "I-4", "property": "refractive index and optical absorption", "method": {"name": "r²SCAN+rVV10 by independent particles, moved to HSE06's gap, without excitons, local fields, phonons or spin–orbit coupling", "program": "dft", "known_error": "In our tests on 54 crystals with direct gaps over 1.2 eV, it missed the refractive index measured below the gap by 3% on average, while Abbe numbers were about a quarter too high, and absorption near the edge was often only half the measured."}, "notes": ["Local fields, which are strong in a molecule or a molecular ion, would lower the index most along its bonds, and can halve the birefringence. If p, d or f levels of Sb and Te form a band edge, spin–orbit coupling mixes them, which can brighten a weak or forbidden transition, though not one that parity forbids.", "The onsets share the error of HSE06's gap. In our tests on 80 compounds of Cu or Ag, HSE06 missed the measured gap by 0.35 eV on average, and was usually too narrow.", "Coordinates of k are in the reciprocal axes of the conventional cell.", "The remaining notes are on the crystal's structure and ground state.", "r²SCAN+rVV10 puts Cu's and Ag's filled d levels too high, so such a compound's gap is typically 0.6 to 1.1 eV too narrow, and can close.", "With spin–orbit coupling a gap in r²SCAN+rVV10 is usually too narrow, so it needn't be nearer the real one than the gap without."], "caution": "Some of these results are doubtful; see the notes after them.", "structure": {"cell": {"a": 6.465, "c": 12.782}, "sites": [["Ag", "2a", 0, 0, 0], ["Ag", "2c", 0, 0.5, 0.25], ["Al", "2b", 0, 0, 0.5], ["Sb", "2d", 0, 0.5, 0.75], ["Te", "8g", 0.2242, 0.2533, 0.3861]], "relaxed_in": "r²SCAN+rVV10", "starting_structure": "a calculated one from the Alexandria database"}, "values": {"refractive_index_at_long_wavelengths": 3.31, "electronic_permittivity": 11.0, "refractive_index_at_589_nm": 3.38, "refractive_index_at_589_nm_by_polarisation": {"across c": 3.11, "along c": 3.89}, "birefringence_at_long_wavelengths": 0.017, "birefringence_at_589_nm": 0.782, "abbe_number": null, "onset_of_direct_absorption_at_1_per_μm_eV": 1.38, "onset_above_band_gap_eV": 0.27, "onset_of_direct_absorption_at_10_per_μm_eV": 1.57, "direct_absorption_at_589_nm_per_μm": 18, "efficiency_of_an_ideal_solar_cell_0.5_μm_thick_by_direct_absorption_percent": 24.8}, "ground_state": {"method": "r²SCAN+rVV10", "program": "dft", "energy_above_hull_meV_per_atom": 121, "magnetic_order": "none"}, "notes_on_the_results": {"notes": ["Every transition is moved up by 0.30 eV, which makes the least direct gap 1.37 eV, as in HSE06. The band gap in HSE06 is 1.10 eV, and without phonons nothing is absorbed between the two.", "The transition across r²SCAN+rVV10's least direct gap, at a point near k = (0.09, 0.35, 0), is weak: its Kane energy 2|p|²/m is 0.91 eV, as a mean over polarisations (1.1 across c and 0.49 along c). The first transition at that point whose mean Kane energy is 1 eV or more lies 1.42 eV higher.", "The polarisations' onsets lie close together: their spread, from where one reaches 1 per μm to where all do, is 0.02 eV.", "Up to 8 eV, the mean ε₂, smoothed by 0.1 eV, has peaks of 13 at 1.7 eV, 13 at 2.5 eV and 10 at 5.0 eV.", "Light of 589 nm lies above the direct gap, so the index there is the real part of a complex one, which we haven't tested and which can change fast with the wavelength. The mean index rises by 0.2468 from 656 to 486 nm, for an Abbe number of 9.7, which doesn't count, since the crystal absorbs at or near those wavelengths.", "Sunlight (AM1.5G) offers 44.2 mA/cm² above the band gap of 1.10 eV, of which a film 500 nm thick on a mirror, with no reflection at its front, absorbs 33.5 by direct transitions. With only the radiative loss of a perfect absorber with that gap, a film's efficiency would be 24.8%.", "Spin–orbit coupling, which is left out, narrows the least direct gap by 0.27 eV, and may move the onsets by as much."]}, "run_times": {"this_property": ["HSE06 single point with band energies (8 atoms, 75 k-points, bands at 10 k-points): 38 s on 16 vCPUs (AMD EPYC).", "HSE06 single point (8 atoms, 75 k-points): 21 s on 16 vCPUs (AMD EPYC).", "r²SCAN+rVV10 single point with independent-particle optics (8 atoms, 128 k-points, 107 bands, k·p interpolation between the k-points): 65 s on 4 vCPUs (AMD EPYC).", "r²SCAN+rVV10 single point with independent-particle optics (8 atoms, 128 k-points, 1 k-point for the optics, 14 empty bands): 58 s on 4 vCPUs (AMD EPYC).", "Together these used 24 vCPU-minutes."]}}